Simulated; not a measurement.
{"material": "amorphous Hf₅₅Lu₃₄Al₁₁ oxide", "nominal_atomic_percent": {"Al": 3.96, "Hf": 19.82, "Lu": 12.25, "O": 63.96}, "how_its_cells_were_made": "The learned potential PET-MAD-S 1.6 cooled 6 melts of about 99 atoms (starting temperature 4100 to 4500 K) at 91 to 99 K/ps, with its pressure corrected to DFT's, to 45% of their starting temperature, and then to 300 K in a few ps. VASP, in r²SCAN+rVV10 without spin, then relaxed each glass's atoms and volume at 0 K. Springs kept the hot anions from pairing. So fast a quench leaves more disorder than a real glass has, and the composition may really crystallise or unmix.", "cell": "Number 5 of 6. One cell's values scatter about the glass's.", "atoms_in_the_cell": {"Al": 4, "Hf": 19, "Lu": 12, "O": 62}, "structure": {"method": "A learned potential's quench, last relaxed in r²SCAN+rVV10 by our DFT code.", "cubic_cell_side_angstrom": 10.833, "positions_angstrom": {"Al": [[3.21, 10.68, 4.46], [5.32, 10.61, 0.12], [7.37, 6.82, 4.2], [3.77, 0.21, 8.5]], "Hf": [[5.09, 8.69, 2.47], [9.13, 9.75, 5.44], [9.78, 7.12, 7.01], [1.73, 2.5, 9.73], [9.76, 1.35, 0.35], [0.85, 1.03, 7.11], [6.71, 5.62, 8.95], [10.28, 7.3, 3.72], [8.04, 3.41, 5.92], [1.46, 6.02, 9.24], [4.91, 7.93, 7.25], [5.88, 4.1, 3.86], [0.65, 4.43, 5.83], [9.1, 6.32, 0.76], [1.77, 7.51, 1.53], [4.25, 7.36, 10.31], [1.78, 8.8, 6.86], [6.11, 0.48, 6.05], [0.76, 4.03, 1.72]], "Lu": [[4.14, 4.36, 1.11], [0.2, 1.75, 4.05], [2.69, 0.62, 1.36], [6.67, 0.95, 2.87], [9.6, 4.1, 9.17], [3.39, 6.56, 4.24], [0.72, 9.51, 10.16], [3.14, 2.94, 4.5], [4.09, 4.59, 7.43], [6.74, 2.04, 8.88], [8.74, 9.36, 1.7], [7.82, 9.02, 9.18]], "O": [[0.18, 8.37, 5.67], [7.43, 5.1, 4.7], [9.88, 3.16, 5.38], [5.71, 3.12, 2.11], [2.03, 5.43, 0.8], [8.0, 5.06, 10.46], [2.58, 1.46, 8.2], [0.1, 2.38, 8.35], [2.65, 2.81, 0.8], [3.3, 7.72, 6.03], [5.65, 7.04, 3.8], [6.69, 0.0, 9.92], [3.65, 9.18, 3.71], [8.44, 0.73, 1.74], [4.88, 0.21, 1.8], [9.86, 9.31, 3.56], [1.93, 9.49, 1.25], [6.84, 9.5, 2.64], [7.95, 4.24, 7.74], [5.16, 0.94, 7.76], [2.58, 5.01, 5.72], [2.13, 7.69, 10.32], [0.99, 0.77, 10.69], [10.53, 5.93, 10.21], [10.69, 2.13, 2.04], [1.47, 7.01, 3.46], [1.23, 3.74, 3.68], [4.65, 0.86, 4.7], [2.39, 4.22, 8.92], [5.12, 8.9, 0.42], [2.28, 1.04, 3.49], [6.06, 9.38, 6.59], [8.32, 6.81, 8.32], [10.22, 5.32, 2.21], [8.11, 7.94, 0.15], [7.6, 10.8, 4.76], [9.09, 9.14, 7.4], [5.65, 6.04, 7.07], [0.95, 10.17, 8.17], [7.01, 2.51, 4.4], [3.82, 7.15, 1.73], [10.3, 5.91, 5.25], [5.56, 3.84, 8.83], [10.38, 0.46, 5.66], [3.58, 9.3, 8.2], [3.86, 0.44, 10.25], [7.52, 1.7, 6.92], [3.48, 6.53, 8.52], [0.66, 7.6, 8.14], [8.56, 2.3, 9.95], [5.91, 7.73, 9.07], [5.23, 5.71, 10.65], [0.1, 3.31, 10.72], [0.09, 5.19, 7.65], [2.26, 10.53, 5.92], [9.57, 10.18, 10.54], [10.56, 7.84, 1.44], [4.91, 3.62, 5.55], [3.94, 4.66, 3.25], [1.56, 2.47, 5.84], [8.38, 7.01, 2.74], [8.49, 7.68, 5.26]]}}, "density": {"method": "The volume that VASP's r²SCAN+rVV10 gave after the learned potential's quench.", "known_error": "It was 4% from the measured density (root mean square) in 45 oxide glasses and dense films.", "g_per_cm3": 8.61}, "thermal_conductivity": {"method": "Calculated by the harmonic theory of Allen and Feldman, in r²SCAN+rVV10 without spin, by our plane-wave PAW DFT code. That relaxed the cell's atoms again at its volume, to 0.003 eV/Å, and found its force constants by perturbation theory, at 500 eV and Γ. They were interpolated to 4×4×4 wavevectors, with the long-ranged forces of the Born charges. A mode's diffusivity sums its couplings to the others by the heat flux, and we gave that sum's delta function a Gaussian's standard deviation of 1.1 meV, which is four spacings of the lower half of the modes. The modes have Bose–Einstein statistics, and the structure is frozen at every temperature. Anharmonicity, the long free paths of sound waves, any electrons' heat and a film's interfaces are left out.", "known_error": "It usually reads low, and it failed its check on films. For about 55 bulk oxide glasses at room temperature, it gave a median 0.8 of the measured value, and 0.65 to 1.1 for eight in ten. About a quarter of those were measured as diffusivities, which we multiplied by our own heat capacities. For 19 oxide and nitride films the median was 0.8 too, but that range was 0.5 to 1.6, and it predicted the changes between one laboratory's films no better than assuming none. In–Zn and In–Ga–Zn oxides read 0.45 to 0.75, and no oxide of Hf or Zr could be checked. Other temperatures are nearly unchecked, and the cold values can be much lower still, as Si₃N₄'s was at 100 K.", "at_300_k_w_per_m_k": 0.747, "along_x_y_and_z_at_300_k_w_per_m_k": [0.719, 0.776, 0.748], "by_temperature_w_per_m_k": {"100 K": 0.388, "150 K": 0.522, "200 K": 0.622, "250 K": 0.695, "300 K": 0.747, "400 K": 0.813, "500 K": 0.85, "600 K": 0.872}}, "dielectric_response": {"method": "Perturbation theory in r²SCAN+rVV10 by our DFT code, on a shifted 2×2×2 mesh, with the ions' part from the harmonic modes at Γ. One soft mode can dominate that part in a cell.", "known_error": "These weren't themselves checked against measurements. In 356 oxide cells both constants were a median 2% above those of a method in VASP, whose static constant erred by about 25% against measured oxides. That one was 1.6 to 1.8 times too high for five of nine films with much La or Zr, and only 0.4 to 0.6 of the four highest measured constants, those of Nb₂O₅, SrTa₂O₆, LaLuO₃ and a bismuth borate.", "electronic_dielectric_constant": 3.93, "static_dielectric_constant": 16.2, "mean_born_charges_e": {"Al": 2.86, "Hf": 4.76, "Lu": 3.72, "O": -2.36}}, "run_times": ["r²SCAN+rVV10 relaxation, perturbation theory with a field and Allen–Feldman sums in our DFT code (97 atoms): 771 s on 16 vCPUs (AMD EPYC)."]}